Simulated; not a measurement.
{"formula": "MoNF3", "space_group": "P-1", "property": "electric field gradients and quadrupole couplings", "method": {"name": "r²SCAN+rVV10", "program": "dft", "known_error": "In our tests on 74 crystals, 83 quadrupole couplings of various elements lay typically 10% from the measured ones, and within 25% four times in five, though small ones can be far off."}, "notes": ["The gradients are for atoms at rest. Vzz is the tensor's principal value of largest size. A coupling is the size of eQVzz/h, for the isotope's tabulated quadrupole moment Q (Stone, IAEA, INDC(NDS)-0833, 2021). A site's number counts its element's sites in the structure's order.", "The remaining notes are on the crystal's structure and ground state.", "The gap of a halide in r²SCAN+rVV10 is typically 25 to 35% too narrow, by our tests."], "caution": "Some of these results are doubtful; see the notes after them.", "structure": {"cell": {"a": 5.237, "b": 7.851, "c": 7.93, "alpha": 67.55, "beta": 80.85, "gamma": 79.48}, "sites": [["Mo", "2i", -0.0101, 0.1323, 0.1379], ["Mo", "2i", 0.3176, 0.4709, 0.7175], ["N", "2i", 0.1895, 0.6906, 0.8126], ["N", "2i", 0.1722, 0.3104, 0.8956], ["F", "2i", 0.0521, 0.6, 0.5728], ["F", "2i", 0.1291, 0.0738, 0.6791], ["F", "2i", 0.218, 0.9041, 0.0267], ["F", "2i", 0.2942, 0.1063, 0.2399], ["F", "2i", 0.3721, 0.529, 0.1994], ["F", "2i", 0.5315, 0.6669, 0.4366]], "relaxed_in": "r²SCAN+rVV10", "starting_structure": "a calculated one from the Open Quantum Materials Database"}, "values": {"sites": {"Mo1": {"Vzz_1e21_V_per_m2": -4.87, "asymmetry": 0.5, "isotope": "95Mo", "quadrupole_coupling_size_MHz": 2.59, "highest_NQR_line_MHz": 0.744}, "Mo2": {"Vzz_1e21_V_per_m2": -7.11, "asymmetry": 0.87, "isotope": "95Mo", "quadrupole_coupling_size_MHz": 3.78, "highest_NQR_line_MHz": 1.02}, "N1": {"Vzz_1e21_V_per_m2": -3.44, "asymmetry": 0.69, "Vzz_axis": "towards a neighbouring Mo", "isotope": "14N", "quadrupole_coupling_size_MHz": 1.7, "highest_NQR_line_MHz": 1.57}, "N2": {"Vzz_1e21_V_per_m2": 4.03, "asymmetry": 0.66, "Vzz_axis": "at 90° to its shortest bond (to Mo)", "isotope": "14N", "quadrupole_coupling_size_MHz": 1.99, "highest_NQR_line_MHz": 1.82}, "F1": {"Vzz_1e21_V_per_m2": 8.22, "asymmetry": 0.69}, "F2": {"Vzz_1e21_V_per_m2": -7.16, "asymmetry": 0.8}, "F3": {"Vzz_1e21_V_per_m2": 7.81, "asymmetry": 0.17}, "F4": {"Vzz_1e21_V_per_m2": 7.06, "asymmetry": 0.92}, "F5": {"Vzz_1e21_V_per_m2": 7.86, "asymmetry": 0.78}, "F6": {"Vzz_1e21_V_per_m2": 7.53, "asymmetry": 0.39}}}, "ground_state": {"method": "r²SCAN+rVV10", "program": "dft", "energy_above_hull_meV_per_atom": 84, "magnetic_order": "none"}, "notes_on_the_results": {"notes": ["By Löwdin's projections, N1's p orbital along the axis of Vzz holds 1.33 electrons, and the two across it 1.21 each on average; N2's p orbital along the axis of Vzz holds 1.15 electrons, and the two across it 1.31 each on average. These counts move charge from anions to cations, so they compare only between sites with like neighbours, and to about 0.03 electron. In our tests an imbalance of under 0.2 electron followed the gradient poorly.", "Where the asymmetry is near 1, Vzz's sign and axis say little."]}, "run_times": {"this_property": ["r²SCAN+rVV10 single point with electric field gradients (20 atoms, 150 k-points): 20 s on 16 vCPUs (AMD EPYC).", "r²SCAN+rVV10 single point (20 atoms, 150 k-points): 25 s on 16 vCPUs (AMD EPYC).", "Together these used 12 vCPU-minutes."]}}